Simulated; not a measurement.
{"formula": "V2Pd8Ag", "space_group": "C2/m", "property": "electric field gradients and quadrupole couplings", "method": {"name": "r²SCAN", "program": "our DFT code", "known_error": "In our tests on 74 crystals, none a known magnet or with a U, 83 quadrupole couplings lay typically 10% from the measured ones, but small ones can be far off, and in four salts with nearly degenerate d orbitals Fe's Mössbauer splittings were mostly 1.6 to 3 times too large."}, "notes": ["The gradients are for atoms at rest. Vzz is the tensor's principal value of largest size. A coupling is the size of eQVzz/h, for the isotope's tabulated quadrupole moment Q (Stone, IAEA, INDC(NDS)-0833, 2021). A site's number counts its element's sites in the structure's order.", "The gradients are those of the magnetic state, whose order, uneven filling of the orbitals or slight distortion can give a site a gradient or an asymmetry that the structure's symmetry forbids. Where it makes a site's atoms differ, the largest is given. An NQR line leaves out the hyperfine field of that order, which would split it.", "The remaining notes are on the crystal's structure and ground state.", "r²SCAN can give a metal moments that are too large, or that the real one lacks, and can choose the wrong order."], "caution": "Some of these results are doubtful; see the notes after them.", "structure": {"cell": {"a": 13.966, "b": 3.933, "c": 6.213, "beta": 106.11}, "sites": [["V", "4i", 0.2747, 0, 0.3524], ["Pd", "4i", 0.0999, 0, 0.464], ["Pd", "4i", 0.183, 0, 0.9155], ["Pd", "4i", 0.3547, 0, 0.7969], ["Pd", "4i", 0.4523, 0, 0.2769], ["Ag", "2a", 0, 0, 0]], "relaxed_in": "r²SCAN", "starting_structure": "a calculated one from the Alexandria database"}, "values": {"sites": {"V": {"Vzz_1e21_V_per_m2": 1.0, "asymmetry": 0.85, "Vzz_axis": "at 41° to its shortest bond (to Pd)", "isotope": "51V", "quadrupole_coupling_size_MHz": 1.26, "highest_NQR_line_MHz": 0.249}, "Pd1": {"Vzz_1e21_V_per_m2": 4.39, "asymmetry": 0.62, "isotope": "105Pd", "quadrupole_coupling_size_MHz": 70.1, "highest_NQR_line_MHz": 19.8}, "Pd2": {"Vzz_1e21_V_per_m2": 4.35, "asymmetry": 0.7, "isotope": "105Pd", "quadrupole_coupling_size_MHz": 69.4, "highest_NQR_line_MHz": 19.3}, "Pd3": {"Vzz_1e21_V_per_m2": -4.93, "asymmetry": 0.85, "isotope": "105Pd", "quadrupole_coupling_size_MHz": 78.7, "highest_NQR_line_MHz": 21.4}, "Pd4": {"Vzz_1e21_V_per_m2": 4.55, "asymmetry": 0.2, "isotope": "105Pd", "quadrupole_coupling_size_MHz": 72.6, "highest_NQR_line_MHz": 21.6}, "Ag": {"Vzz_1e21_V_per_m2": -1.91, "asymmetry": 0.44}}}, "ground_state": {"method": "r²SCAN", "program": "our DFT code", "energy_above_hull_meV_per_atom": 28, "magnetic_order": "ferromagnetic", "kind_of_order_is_decided_in_this_method": false}, "notes_on_the_results": {"notes": ["By Löwdin's projections, V's d orbitals hold 3.68 electrons, and dxy + dx²−y² − (dxz + dyz)/2 − dz² is +0.03, with z along the axis of Vzz. These counts move charge from anions to cations, so they compare only between sites with like neighbours, and to about 0.03 electron. A positive imbalance makes Vzz more positive, but uneven p orbitals, which aren't counted, often outweigh it.", "The gradient at Pd1, Pd2, Pd3 and Pd4 is what is left of large parts that cancel. In our repeats of gradients over 0.3 × 10²¹ V/m² that passed our other checks, our DFT code's and VASP's sizes differed by over a quarter at 3 of 36 sites of Pd and 12 of 55 of Pt.", "At Pd1, Pd2, Pd3, Pd4 and Ag, a coarser mesh of k-points may change the gradient by up to a quarter, or by 0.04 × 10²¹ V/m² where it is small.", "Where the asymmetry is near 1, Vzz's sign and axis say little.", "The remaining notes are on the crystal's structure and ground state.", "The magnetic order is undecided, since the lowest states are too close to rank with confidence."]}, "run_times": {"this_property": ["Our DFT code, r²SCAN single point with electric field gradients, 2 runs (11 atoms, spin-polarised): 80 s (600 k-points) and 1.9 min (1,250 k-points) on 16 vCPUs.", "Our DFT code, r²SCAN single point (11 atoms, 640 k-points, spin-polarised): 93 s on 16 vCPUs (AMD EPYC).", "Together these used 76 vCPU-minutes."]}}